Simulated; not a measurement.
{"material": "amorphous SiO₂/largely crystalline HfO₂ with an oxide layer of 50% Ca and 50% Sr", "family": "dipole layers between amorphous silica and largely crystalline hafnia", "design": {"dopant": "Sr", "codopant": "Ca", "share": 50}, "added_cations_1e14_per_cm2": {"Ca": 3.63, "Sr": 3.63}, "method": "Learned potentials made this structure. NEP89 quenched the two films, and PET-MAD relaxed them, and then, with every mass set to 25 u, melted the middle of the stack at 5000 K, held it at 3200 K for 4.5 ps, cooled it to 1400 K in 9 ps and then to 100 K, and relaxed it. r²SCAN at 500 eV (PAW, Γ point, dipole correction) then relaxed it for up to 12 steps, towards 0.12 eV/Å. Atoms tagged 0 stayed where the potentials put them, and those tagged 2 moved as one body. The undoped stacks' and crystalline oxides' values were calculated beforehand in the DFT code, with the same PAW files. A threshold shift is the vacuum step of a blank, which is the same stack with a layer of HfO₂, less this stack's.", "check_against_measurements": "This method missed its check: for six elements, differences between mean shifts were 0.32 V off, where 0.25 was allowed and predicting no change gives 0.44. That supports a large change's direction, and not its size. The other quantities are unchecked. No measured shift was compared for Ca. Measured with Sr alone, in other stacks: the most negative of five caps of unknown dose (Kirsch et al., Applied Physics Letters, 2008), whose shifts were 0.25 to 0.6 V in size (Sivasubramani et al., VLSI Symposium 2007).", "limits": "There is no silicon channel, gate metal or fixed charge, and the layer was put at the interface by hand. The potentials have no explicit long-range electrostatics. PET-MAD's energies favour large dipoles more than r²SCAN's do, so it probably exaggerates differences between layers. The slab's free faces can set its gap. The melt's height is fixed by an assumed volume for each oxide, which the added thickness mostly repeats.", "note": "This is one small glass. Its step scatters from glass to glass by 0.6 to 1.2 V, depending on the layer, so only the mean of many is a prediction. A state's shares are as the DFT code divides it among the atoms, and another division would give other shares.", "zero_of_the_shifts": "The blank only adds HfO₂ to HfO₂, which should shift nothing, yet its vacuum step lies 0.26 ± 0.05 V from that of the stack with no layer, for an unknown cause. So the zero of these shifts is unsure by about that much, and those from the blank were mostly more negative than the measured ones.", "threshold_shift_of_all_cells_V": {"mean": -1.178, "standard_error": 0.075, "cells": 127, "mean_from_the_stack_with_no_layer": -0.917}, "r2SCAN": {"vacuum_step_hafnia_less_silica_eV": -0.962, "slab_gap_eV": 3.558, "highest_filled_state_shares": {"Si": 0.0, "O": 0.94, "Hf": 0.05, "Ca": 0.0, "Sr": 0.01}, "lowest_empty_state_shares": {"Si": 0.07, "O": 0.62, "Hf": 0.06, "Ca": 0.11, "Sr": 0.15}, "threshold_shift_V": -1.059, "largest_force_left_eV_per_angstrom": 0.065, "dopants": {"Ca": {"effective_coordination_number": 4.68, "oxygen_bond_angstrom": 2.328, "share_of_its_oxygens_on_Si": 0.52, "share_of_its_oxygens_on_Hf": 0.48}, "Sr": {"effective_coordination_number": 4.79, "oxygen_bond_angstrom": 2.501, "share_of_its_oxygens_on_Si": 0.39, "share_of_its_oxygens_on_Hf": 0.67}}, "Si_O_Si_bridges": 44, "oxygens_on_one_Si": 8, "O_O_bonds": 0}, "structure_from_the_learned_potentials": {"cell_angstrom": [10.5, 10.5, 29.0], "elements": "Si O O Si O O Si O O O O O O O O O O O Si Si O Si O O O O Si Si O O Si O O Si Si O Si O Si Si O O O O Si Si O O O O O O O Si Si O O O Si Si Si O O Si O O O Si O O O Si O Hf Hf O Hf O O O Hf O O Hf O O O O O O Hf Hf Hf O O O O Hf O Hf Hf O O Hf Hf O O Hf O Hf Hf O Hf O Hf O Hf O O O O O Hf O O Hf O O O Hf O O O O O O O O O O O Hf O Hf Ca O O O Sr Sr Ca Sr O Ca Ca O Sr O O O", "tags": "1101100101110010011011110110010001000101000001111001001000110110100010101112221221122122211212112222111212211222211211112211221211212112212211121111111111111111", "positions_angstrom": [[4.287, 9.555, 11.592], [3.478, 6.597, 9.926], [6.627, 9.704, 5.489], [0.376, 1.175, 10.706], [9.719, 7.505, 13.616], [6.718, 4.893, 7.683], [4.509, 2.993, 8.396], [5.875, 2.894, 9.281], [7.6, 8.615, 7.781], [1.988, 1.267, 10.376], [5.386, 5.821, 11.636], [7.284, 9.919, 10.089], [5.556, 5.339, 5.346], [1.045, 4.351, 6.006], [4.169, 9.817, 9.992], [8.348, 3.036, 8.346], [1.243, 9.675, 5.62], [7.22, 4.649, 10.343], [0.25, 3.836, 9.701], [0.204, 8.68, 6.396], [3.895, 8.041, 12.027], [7.221, 10.397, 11.654], [3.348, 0.133, 12.408], [9.868, 5.117, 9.597], [4.457, 6.346, 7.465], [7.339, 1.46, 11.955], [3.922, 6.533, 11.46], [7.862, 9.688, 6.566], [9.864, 2.401, 6.309], [1.297, 4.266, 13.716], [4.021, 10.445, 8.505], [7.293, 3.114, 5.898], [2.915, 6.08, 5.372], [2.08, 4.186, 12.342], [3.371, 5.82, 8.528], [4.822, 3.277, 6.816], [7.117, 3.914, 8.926], [10.207, 10.401, 10.064], [1.555, 5.878, 6.262], [6.888, 6.113, 11.019], [3.652, 4.265, 8.945], [3.831, 10.454, 5.385], [1.917, 5.953, 7.843], [3.85, 1.557, 8.595], [6.113, 4.17, 6.344], [2.39, 1.333, 11.959], [6.693, 7.3, 9.928], [7.931, 6.282, 12.169], [5.77, 9.823, 12.144], [1.891, 1.73, 6.238], [5.171, 9.845, 7.524], [3.062, 2.792, 12.332], [8.015, 0.734, 7.054], [0.844, 2.901, 6.742], [8.837, 8.828, 13.856], [9.223, 9.119, 5.888], [2.683, 10.059, 7.67], [0.941, 3.118, 8.356], [0.087, 8.853, 9.607], [7.648, 8.504, 9.383], [2.395, 0.167, 6.183], [3.07, 5.526, 12.437], [8.448, 9.707, 12.495], [8.362, 2.306, 6.875], [1.075, 8.115, 10.567], [4.749, 7.971, 5.466], [0.517, 7.113, 6.004], [4.431, 6.442, 5.851], [9.138, 8.068, 9.84], [0.293, 8.938, 8.003], [1.37, 4.263, 10.901], [5.069, 9.499, 5.925], [10.355, 5.707, 17.91], [6.502, 1.907, 19.619], [6.319, 9.244, 19.402], [3.72, 9.196, 21.835], [4.837, 7.448, 22.124], [6.202, 0.445, 23.596], [2.266, 7.242, 19.387], [3.718, 5.701, 21.836], [4.835, 0.447, 22.121], [8.008, 3.724, 16.144], [9.689, 9.834, 14.799], [7.5, 9.19, 23.225], [3.72, 2.199, 21.834], [10.246, 7.423, 20.012], [8.97, 5.694, 21.836], [6.246, 2.191, 21.638], [8.645, 0.441, 23.646], [7.321, 8.583, 14.537], [8.852, 7.361, 18.191], [2.252, 9.195, 23.228], [0.974, 5.698, 19.546], [3.396, 3.948, 23.648], [2.924, 2.012, 18.69], [5.313, 3.909, 19.935], [8.644, 3.939, 23.645], [4.834, 3.949, 22.122], [8.649, 7.442, 23.652], [7.497, 2.19, 23.222], [6.247, 2.529, 15.801], [7.424, 7.551, 19.685], [0.329, 0.474, 19.786], [2.249, 2.197, 23.224], [3.667, 7.594, 17.942], [0.953, 3.947, 23.598], [8.971, 9.19, 21.835], [1.058, 9.032, 19.417], [2.459, 9.309, 18.021], [10.089, 7.442, 22.127], [10.085, 3.942, 22.122], [1.0, 9.186, 21.644], [7.5, 5.691, 23.225], [10.272, 8.885, 17.922], [6.696, 9.772, 16.014], [3.401, 7.449, 23.654], [1.114, 2.373, 19.382], [8.788, 6.99, 16.31], [7.754, 0.998, 16.039], [5.079, 0.363, 19.986], [6.248, 9.188, 21.64], [6.208, 7.442, 23.598], [4.075, 3.69, 18.218], [4.212, 3.523, 16.205], [6.203, 3.945, 23.596], [2.249, 5.697, 23.228], [7.628, 0.258, 19.692], [0.996, 2.191, 21.64], [7.77, 5.414, 18.49], [9.08, 3.98, 17.789], [6.247, 5.692, 21.64], [2.303, 4.362, 18.956], [0.997, 5.691, 21.642], [10.366, 3.955, 20.016], [0.066, 2.478, 17.7], [3.395, 0.448, 23.646], [8.969, 2.19, 21.832], [4.762, 5.721, 18.05], [0.958, 7.442, 23.603], [0.954, 0.447, 23.597], [5.161, 9.035, 17.458], [6.165, 5.89, 19.535], [4.934, 7.577, 19.906], [10.085, 0.441, 22.122], [3.034, 5.065, 15.082], [5.585, 2.21, 17.845], [8.143, 2.669, 18.882], [5.357, 0.674, 15.399], [3.649, 0.56, 17.038], [9.139, 1.484, 13.891], [9.138, 0.519, 17.992], [7.771, 5.828, 14.577], [6.306, 3.464, 14.067], [5.859, 3.115, 11.986], [10.136, 6.559, 11.41], [10.05, 2.515, 10.44], [0.503, 7.896, 15.767], [7.652, 9.158, 17.691], [2.814, 6.917, 16.291], [0.772, 1.189, 12.388]]}, "structure_after_r2SCAN": {"cell_angstrom": [10.5, 10.5, 29.0], "elements": "Si O O Si O O Si O O O O O O O O O O O Si Si O Si O O O O Si Si O O Si O O Si Si O Si O Si Si O O O O Si Si O O O O O O O Si Si O O O Si Si Si O O Si O O O Si O O O Si O Hf Hf O Hf O O O Hf O O Hf O O O O O O Hf Hf Hf O O O O Hf O Hf Hf O O Hf Hf O O Hf O Hf Hf O Hf O Hf O Hf O O O O O Hf O O Hf O O O Hf O O O O O O O O O O O Hf O Hf Ca O O O Sr Sr Ca Sr O Ca Ca O Sr O O O", "tags": "1101100101110010011011110110010001000101000001111001001000110110100010101112221221122122211212112222111212211222211211112211221211212112212211121111111111111111", "positions_angstrom": [[4.352, 9.58, 11.571], [3.496, 6.621, 9.912], [6.627, 9.704, 5.489], [0.431, 1.203, 10.686], [9.803, 7.711, 13.444], [6.718, 4.893, 7.683], [4.509, 2.993, 8.396], [5.875, 2.899, 9.276], [7.6, 8.615, 7.781], [2.037, 1.307, 10.337], [5.411, 5.87, 11.612], [7.296, 10.014, 9.997], [5.556, 5.339, 5.346], [1.045, 4.351, 6.006], [4.184, 9.806, 9.975], [8.348, 3.036, 8.346], [1.243, 9.675, 5.62], [7.206, 4.686, 10.318], [0.261, 3.86, 9.688], [0.204, 8.68, 6.396], [3.944, 8.076, 12.03], [7.26, 10.519, 11.557], [3.41, 0.171, 12.359], [9.86, 5.125, 9.593], [4.457, 6.346, 7.465], [7.317, 1.581, 11.864], [3.951, 6.574, 11.442], [7.862, 9.688, 6.566], [9.864, 2.401, 6.309], [1.252, 4.256, 13.591], [4.021, 10.445, 8.505], [7.293, 3.114, 5.898], [2.915, 6.08, 5.372], [2.103, 4.214, 12.262], [3.371, 5.82, 8.528], [4.822, 3.277, 6.816], [7.117, 3.914, 8.926], [10.263, 10.455, 10.004], [1.555, 5.878, 6.262], [6.911, 6.159, 10.985], [3.652, 4.265, 8.945], [3.831, 10.454, 5.385], [1.917, 5.953, 7.843], [3.85, 1.557, 8.595], [6.113, 4.17, 6.344], [2.449, 1.366, 11.913], [6.695, 7.366, 9.925], [7.989, 6.333, 12.096], [5.842, 9.868, 12.075], [1.891, 1.73, 6.238], [5.171, 9.845, 7.524], [3.105, 2.835, 12.272], [8.015, 0.734, 7.054], [0.844, 2.901, 6.742], [8.923, 9.03, 13.698], [9.223, 9.119, 5.888], [2.683, 10.059, 7.67], [0.941, 3.118, 8.356], [0.104, 8.89, 9.605], [7.66, 8.561, 9.381], [2.395, 0.167, 6.183], [3.074, 5.568, 12.4], [8.544, 9.871, 12.32], [8.362, 2.306, 6.875], [1.107, 8.154, 10.547], [4.749, 7.971, 5.466], [0.517, 7.113, 6.004], [4.431, 6.442, 5.851], [9.146, 8.134, 9.854], [0.293, 8.938, 8.003], [1.447, 4.297, 10.804], [5.069, 9.499, 5.925], [10.484, 5.962, 17.618], [6.629, 2.155, 19.366], [6.42, 9.493, 19.147], [3.822, 9.453, 21.562], [4.939, 7.705, 21.85], [6.304, 0.702, 23.323], [2.364, 7.494, 19.134], [3.82, 5.958, 21.562], [4.937, 0.704, 21.848], [8.152, 3.914, 15.882], [9.758, 10.061, 14.625], [7.602, 9.447, 22.951], [3.822, 2.456, 21.56], [10.341, 7.668, 19.739], [9.072, 5.951, 21.562], [6.348, 2.448, 21.364], [8.747, 0.698, 23.373], [7.396, 8.784, 14.342], [8.95, 7.611, 17.948], [2.354, 9.452, 22.955], [1.072, 5.952, 19.274], [3.498, 4.206, 23.374], [3.034, 2.266, 18.495], [5.427, 4.16, 19.677], [8.746, 4.196, 23.372], [4.936, 4.206, 21.848], [8.751, 7.7, 23.379], [7.599, 2.447, 22.949], [6.32, 2.737, 15.597], [7.516, 7.797, 19.43], [0.428, 0.73, 19.508], [2.351, 2.454, 22.95], [3.767, 7.832, 17.702], [1.055, 4.204, 23.324], [9.073, 9.447, 21.561], [1.153, 9.281, 19.148], [2.551, 9.546, 17.755], [10.191, 7.699, 21.854], [10.187, 4.199, 21.849], [1.102, 9.442, 21.371], [7.602, 5.948, 22.951], [10.372, 9.135, 17.664], [6.767, 9.995, 15.786], [3.503, 7.706, 23.381], [1.21, 2.631, 19.127], [8.873, 7.233, 16.076], [7.822, 1.223, 15.804], [5.184, 0.616, 19.697], [6.35, 9.446, 21.367], [6.31, 7.7, 23.324], [4.169, 3.94, 17.999], [4.25, 3.732, 15.996], [6.305, 4.202, 23.322], [2.351, 5.954, 22.954], [7.735, 0.501, 19.434], [1.098, 2.448, 21.366], [7.894, 5.65, 18.245], [9.209, 4.223, 17.529], [6.349, 5.949, 21.366], [2.401, 4.616, 18.7], [1.099, 5.948, 21.368], [10.449, 4.217, 19.73], [0.206, 2.736, 17.415], [3.497, 0.705, 23.373], [9.071, 2.447, 21.558], [4.882, 5.966, 17.786], [1.06, 7.699, 23.329], [1.056, 0.704, 23.324], [5.249, 9.268, 17.198], [6.277, 6.137, 19.269], [5.029, 7.828, 19.633], [10.187, 0.698, 21.849], [2.953, 5.201, 14.98], [5.688, 2.469, 17.603], [8.262, 2.894, 18.593], [5.427, 0.923, 15.166], [3.754, 0.809, 16.862], [9.238, 1.765, 13.797], [9.237, 0.762, 17.729], [7.725, 6.03, 14.472], [6.317, 3.738, 13.909], [5.826, 3.208, 11.915], [10.176, 6.605, 11.384], [10.094, 2.549, 10.477], [0.625, 8.142, 15.547], [7.749, 9.401, 17.437], [2.901, 7.124, 16.073], [0.847, 1.195, 12.359]]}, "run_times": ["melt and quench of 2 cells with the learned potential PET-MAD, 64 runs (160 atoms): 1,929 to 5,325 s each on 4 vCPUs (AMD EPYC, Intel Xeon).", "r²SCAN relaxation, 127 runs (160 atoms): 106 to 887 s each on 16 vCPUs (AMD EPYC, Intel Xeon).", "HSE06 single point, 4 runs (160 atoms): 398 to 723 s each on 16 vCPUs (AMD EPYC, Intel Xeon)."]}